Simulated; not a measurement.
{"material": "amorphous SiO₂/largely crystalline HfO₂ with an oxide layer of 75% Li and 25% Ca", "family": "dipole layers between amorphous silica and largely crystalline hafnia", "design": {"dopant": "Li", "codopant": "Ca", "share": 25}, "added_cations_1e14_per_cm2": {"Ca": 1.81, "Li": 5.44}, "method": "Learned potentials made this structure. NEP89 quenched the two films, and PET-MAD relaxed them, and then, with every mass set to 25 u, melted the middle of the stack at 5000 K, held it at 3200 K for 4.5 ps, cooled it to 1400 K in 9 ps and then to 100 K, and relaxed it. r²SCAN at 500 eV (PAW, Γ point, dipole correction) then relaxed it for up to 12 steps, towards 0.12 eV/Å. Atoms tagged 0 stayed where the potentials put them, and those tagged 2 moved as one body. The undoped stacks' and crystalline oxides' values were calculated beforehand in the DFT code, with the same PAW files. A threshold shift is the vacuum step of a blank, which is the same stack with a layer of HfO₂, less this stack's.", "check_against_measurements": "This method missed its check: for six elements, differences between mean shifts were 0.32 V off, where 0.25 was allowed and predicting no change gives 0.44. That supports a large change's direction, and not its size. The other quantities are unchecked. No measured shift was compared for Ca. No measured shift was compared for Li.", "limits": "There is no silicon channel, gate metal or fixed charge, and the layer was put at the interface by hand. The potentials have no explicit long-range electrostatics. PET-MAD's energies favour large dipoles more than r²SCAN's do, so it probably exaggerates differences between layers. The slab's free faces can set its gap. The melt's height is fixed by an assumed volume for each oxide, which the added thickness mostly repeats.", "note": "This is one small glass. Its step scatters from glass to glass by 0.6 to 1.2 V, depending on the layer, so only the mean of many is a prediction. A state's shares are as the DFT code divides it among the atoms, and another division would give other shares.", "zero_of_the_shifts": "The blank only adds HfO₂ to HfO₂, which should shift nothing, yet its vacuum step lies 0.26 ± 0.05 V from that of the stack with no layer, for an unknown cause. So the zero of these shifts is unsure by about that much, and those from the blank were mostly more negative than the measured ones.", "threshold_shift_of_all_cells_V": {"mean": -0.872, "standard_error": 0.086, "cells": 127, "mean_from_the_stack_with_no_layer": -0.613}, "r2SCAN": {"vacuum_step_hafnia_less_silica_eV": -1.699, "slab_gap_eV": 3.939, "highest_filled_state_shares": {"Si": 0.04, "O": 0.95, "Hf": 0.0, "Li": 0.0, "Ca": 0.01}, "lowest_empty_state_shares": {"Si": 0.0, "O": 0.39, "Hf": 0.61, "Li": 0.0, "Ca": 0.0}, "threshold_shift_V": -0.703, "largest_force_left_eV_per_angstrom": 0.1, "dopants": {"Ca": {"effective_coordination_number": 5.06, "oxygen_bond_angstrom": 2.383, "share_of_its_oxygens_on_Si": 0.45, "share_of_its_oxygens_on_Hf": 0.73}, "Li": {"effective_coordination_number": 2.71, "oxygen_bond_angstrom": 1.898, "share_of_its_oxygens_on_Si": 0.73, "share_of_its_oxygens_on_Hf": 0.53}}, "Si_O_Si_bridges": 39, "oxygens_on_one_Si": 18, "O_O_bonds": 0}, "structure_from_the_learned_potentials": {"cell_angstrom": [10.5, 10.5, 28.0], "elements": "Si O O O O O Si Si Si O O Si O O O O Si O Si O O Si Si O O O Si O O Si O O Si Si O Si O Si O O Si Si Si O O O O O Si O O O O O O O O O Si O O O Si O Si O Si O O O Si O Hf Hf Hf O O O O O O O O O O O O Hf Hf Hf O O Hf Hf Hf O Hf Hf O Hf Hf O O O O O Hf O O O Hf Hf O Hf O O O Hf O Hf O O O O O O O O Hf O O O O O O Hf Hf Hf O Hf O O O O Li Li O Li Ca O Li O O Li Li O Ca", "tags": "1110001011101001010110000001010001111000110010010101001010110110100101012222112221122111111211222121212111221111211122122111122222122121222111221111111111111", "positions_angstrom": [[5.129, 3.864, 12.762], [9.143, 5.253, 10.006], [4.902, 10.351, 10.712], [1.648, 9.165, 5.771], [3.771, 7.743, 5.393], [7.476, 1.032, 6.034], [9.521, 0.84, 13.893], [8.667, 5.42, 8.447], [5.08, 3.117, 15.364], [9.263, 2.457, 13.771], [6.593, 3.214, 12.976], [5.131, 8.196, 6.18], [9.361, 8.666, 11.479], [7.151, 5.95, 8.327], [3.136, 3.356, 7.336], [2.024, 6.162, 11.743], [9.757, 3.975, 6.425], [8.397, 5.091, 12.559], [4.71, 3.02, 7.308], [10.206, 0.385, 15.254], [1.865, 4.313, 9.493], [0.182, 9.459, 6.387], [2.316, 7.725, 6.089], [6.136, 0.165, 8.056], [9.752, 8.157, 6.05], [8.655, 4.036, 7.613], [6.038, 0.501, 6.496], [5.964, 7.095, 14.58], [9.465, 2.635, 5.62], [2.709, 7.597, 11.514], [4.958, 1.707, 6.37], [1.26, 6.576, 5.67], [10.224, 6.617, 6.235], [4.596, 6.684, 13.759], [6.82, 4.291, 10.462], [5.877, 2.978, 10.237], [2.679, 2.002, 18.914], [5.891, 5.716, 7.338], [1.317, 1.88, 8.638], [0.708, 3.971, 7.142], [6.135, 0.092, 9.741], [7.88, 5.388, 11.073], [0.189, 0.71, 8.797], [9.818, 6.382, 7.806], [0.114, 0.124, 12.847], [0.458, 9.828, 7.963], [9.933, 0.17, 5.671], [6.744, 1.603, 10.404], [9.016, 1.282, 6.387], [5.027, 5.481, 12.681], [6.062, 6.858, 6.164], [0.066, 0.248, 10.325], [9.345, 1.273, 8.008], [4.539, 5.926, 8.23], [3.498, 7.56, 10.079], [2.402, 7.455, 7.699], [1.579, 8.827, 11.593], [9.585, 5.311, 5.496], [0.148, 9.662, 11.523], [7.42, 6.923, 10.898], [4.741, 8.423, 7.751], [6.823, 8.768, 12.553], [9.407, 6.832, 15.846], [5.104, 2.772, 8.853], [7.721, 8.489, 11.245], [5.697, 9.625, 5.674], [1.774, 3.389, 8.207], [2.847, 0.295, 14.794], [5.662, 4.224, 6.738], [7.159, 4.843, 17.956], [3.788, 7.325, 8.506], [7.348, 9.509, 10.047], [4.386, 4.496, 22.167], [7.886, 9.748, 22.185], [6.136, 1.831, 21.07], [7.886, 0.716, 20.793], [0.313, 7.143, 16.667], [6.005, 2.328, 18.786], [6.138, 8.454, 22.554], [4.387, 3.243, 20.582], [7.89, 8.498, 20.6], [5.789, 9.813, 15.142], [7.995, 9.728, 16.546], [6.134, 5.643, 22.6], [6.133, 0.397, 22.606], [4.66, 7.596, 16.882], [4.261, 10.461, 17.424], [6.09, 6.104, 16.802], [4.588, 8.709, 18.463], [7.383, 8.863, 14.473], [6.222, 7.312, 18.886], [4.386, 0.715, 20.785], [8.093, 4.021, 14.186], [0.842, 3.302, 18.494], [4.386, 9.75, 22.182], [0.886, 0.717, 20.786], [0.886, 4.497, 22.173], [7.956, 3.158, 18.46], [4.388, 8.495, 20.599], [6.32, 0.45, 16.734], [7.885, 4.496, 22.171], [6.181, 4.4, 15.383], [2.636, 0.4, 22.603], [6.038, 1.859, 15.303], [6.365, 9.852, 18.554], [0.885, 2.056, 16.902], [2.638, 7.086, 21.08], [9.633, 3.204, 22.546], [9.696, 1.881, 18.987], [2.337, 4.557, 18.364], [4.138, 3.415, 18.498], [0.713, 8.36, 18.411], [9.639, 8.456, 22.556], [7.926, 8.578, 18.418], [9.696, 4.31, 18.215], [1.313, 9.947, 17.297], [7.887, 5.971, 20.787], [9.635, 1.834, 21.074], [4.63, 3.283, 11.308], [9.638, 7.087, 21.081], [2.638, 5.644, 22.6], [2.628, 7.71, 18.795], [3.368, 6.168, 14.656], [9.569, 7.26, 19.035], [9.627, 9.711, 18.594], [2.637, 3.204, 22.538], [0.882, 3.244, 20.588], [9.637, 0.399, 22.607], [2.636, 1.833, 21.069], [7.886, 3.244, 20.585], [3.963, 2.708, 16.514], [9.636, 5.644, 22.6], [0.888, 5.969, 20.786], [8.07, 7.099, 16.855], [0.887, 8.494, 20.599], [9.805, 0.67, 17.216], [0.886, 9.751, 22.181], [6.137, 7.086, 21.079], [6.135, 3.202, 22.54], [2.643, 0.863, 16.618], [4.612, 5.058, 17.498], [4.195, 3.324, 13.98], [4.388, 5.969, 20.782], [2.636, 8.456, 22.553], [7.333, 1.511, 12.388], [0.704, 5.438, 10.335], [8.072, 1.775, 16.973], [1.208, 10.01, 14.448], [4.498, 10.152, 13.142], [3.872, 7.872, 12.722], [8.726, 5.794, 18.324], [9.174, 5.295, 15.316], [9.154, 7.858, 14.632], [3.165, 4.747, 10.641], [2.034, 5.6, 13.514], [8.083, 0.175, 13.64], [2.774, 6.233, 16.881]]}, "structure_after_r2SCAN": {"cell_angstrom": [10.5, 10.5, 28.0], "elements": "Si O O O O O Si Si Si O O Si O O O O Si O Si O O Si Si O O O Si O O Si O O Si Si O Si O Si O O Si Si Si O O O O O Si O O O O O O O O O Si O O O Si O Si O Si O O O Si O Hf Hf Hf O O O O O O O O O O O O Hf Hf Hf O O Hf Hf Hf O Hf Hf O Hf Hf O O O O O Hf O O O Hf Hf O Hf O O O Hf O Hf O O O O O O O O Hf O O O O O O Hf Hf Hf O Hf O O O O Li Li O Li Ca O Li O O Li Li O Ca", "tags": "1110001011101001010110000001010001111000110010010101001010110110100101012222112221122111111211222121212111221111211122122111122222122121222111221111111111111", "positions_angstrom": [[5.064, 3.772, 12.688], [9.141, 5.216, 10.0], [4.85, 10.324, 10.672], [1.648, 9.165, 5.771], [3.771, 7.743, 5.393], [7.476, 1.032, 6.034], [9.436, 0.691, 13.812], [8.667, 5.42, 8.447], [4.969, 2.966, 15.241], [9.181, 2.304, 13.695], [6.522, 3.106, 12.894], [5.131, 8.196, 6.18], [9.3, 8.59, 11.397], [7.151, 5.95, 8.327], [3.136, 3.356, 7.336], [1.977, 6.093, 11.687], [9.757, 3.975, 6.425], [8.363, 4.966, 12.538], [4.71, 3.02, 7.308], [10.129, 0.191, 15.153], [1.87, 4.314, 9.486], [0.182, 9.459, 6.387], [2.316, 7.725, 6.089], [6.136, 0.165, 8.056], [9.752, 8.157, 6.05], [8.655, 4.036, 7.613], [6.038, 0.501, 6.496], [5.879, 6.946, 14.493], [9.465, 2.635, 5.62], [2.649, 7.53, 11.479], [4.958, 1.707, 6.37], [1.26, 6.576, 5.67], [10.224, 6.617, 6.235], [4.503, 6.568, 13.676], [6.818, 4.22, 10.426], [5.88, 2.908, 10.227], [2.564, 1.813, 18.748], [5.891, 5.716, 7.338], [1.317, 1.88, 8.638], [0.708, 3.971, 7.142], [6.102, 0.038, 9.722], [7.867, 5.305, 11.058], [0.189, 0.71, 8.797], [9.818, 6.382, 7.806], [0.048, 0.017, 12.776], [0.458, 9.828, 7.963], [9.933, 0.17, 5.671], [6.734, 1.526, 10.388], [9.016, 1.282, 6.387], [4.942, 5.388, 12.578], [6.062, 6.858, 6.164], [0.017, 0.218, 10.304], [9.345, 1.273, 8.008], [4.539, 5.926, 8.23], [3.483, 7.528, 10.075], [2.402, 7.455, 7.699], [1.515, 8.748, 11.521], [9.585, 5.311, 5.496], [0.086, 9.579, 11.448], [7.38, 6.827, 10.884], [4.741, 8.423, 7.751], [6.73, 8.671, 12.478], [9.319, 6.685, 15.691], [5.104, 2.772, 8.853], [7.66, 8.399, 11.19], [5.697, 9.625, 5.674], [1.774, 3.389, 8.207], [2.735, 0.15, 14.68], [5.662, 4.224, 6.738], [7.047, 4.676, 17.819], [3.788, 7.325, 8.506], [7.269, 9.404, 9.989], [4.27, 4.282, 22.001], [7.77, 9.534, 22.019], [6.02, 1.618, 20.904], [7.77, 0.502, 20.626], [0.214, 7.008, 16.519], [5.892, 2.108, 18.582], [6.022, 8.24, 22.388], [4.271, 3.029, 20.416], [7.774, 8.284, 20.434], [5.694, 9.646, 15.062], [7.904, 9.594, 16.441], [6.018, 5.429, 22.433], [6.017, 0.183, 22.44], [4.515, 7.439, 16.733], [4.139, 10.3, 17.293], [5.959, 5.963, 16.687], [4.458, 8.544, 18.306], [7.297, 8.715, 14.396], [6.1, 7.117, 18.704], [4.27, 0.501, 20.619], [8.014, 3.858, 14.13], [0.726, 3.124, 18.339], [4.27, 9.536, 22.016], [0.77, 0.503, 20.62], [0.77, 4.283, 22.006], [7.845, 2.993, 18.296], [4.272, 8.281, 20.432], [6.202, 0.31, 16.635], [7.769, 4.282, 22.004], [6.091, 4.228, 15.28], [2.52, 0.186, 22.437], [5.88, 1.676, 15.151], [6.245, 9.661, 18.42], [0.768, 1.904, 16.742], [2.522, 6.872, 20.913], [9.517, 2.99, 22.379], [9.583, 1.692, 18.828], [2.229, 4.369, 18.223], [4.02, 3.239, 18.347], [0.6, 8.186, 18.263], [9.523, 8.242, 22.389], [7.816, 8.4, 18.269], [9.582, 4.129, 18.087], [1.202, 9.8, 17.204], [7.771, 5.757, 20.621], [9.519, 1.62, 20.908], [4.59, 3.196, 11.24], [9.522, 6.873, 20.914], [2.522, 5.43, 22.434], [2.511, 7.521, 18.646], [3.284, 6.0, 14.548], [9.452, 7.066, 18.869], [9.512, 9.525, 18.47], [2.521, 2.99, 22.372], [0.766, 3.03, 20.422], [9.521, 0.185, 22.441], [2.52, 1.619, 20.902], [7.77, 3.03, 20.419], [3.839, 2.55, 16.375], [9.52, 5.43, 22.434], [0.772, 5.755, 20.62], [7.962, 6.954, 16.675], [0.771, 8.28, 20.432], [9.689, 0.489, 17.09], [0.77, 9.537, 22.015], [6.021, 6.872, 20.912], [6.019, 2.988, 22.373], [2.518, 0.71, 16.498], [4.498, 4.877, 17.342], [4.092, 3.221, 13.866], [4.272, 5.755, 20.615], [2.52, 8.242, 22.386], [7.276, 1.396, 12.33], [0.682, 5.382, 10.344], [7.982, 1.65, 16.782], [1.118, 9.864, 14.306], [4.439, 10.084, 13.081], [3.796, 7.791, 12.696], [8.623, 5.614, 18.127], [9.12, 5.131, 15.224], [9.077, 7.696, 14.466], [3.191, 4.724, 10.605], [1.961, 5.421, 13.405], [7.999, 0.032, 13.564], [2.652, 6.057, 16.743]]}, "run_times": ["melt and quench of 2 cells with the learned potential PET-MAD, 64 runs (157 atoms): 1,968 to 5,883 s each on 4 vCPUs (AMD EPYC, Intel Xeon).", "r²SCAN relaxation, 127 runs (157 atoms): 94 to 970 s each on 16 vCPUs (AMD EPYC, Intel Xeon).", "HSE06 single point, 4 runs (157 atoms): 369 to 795 s each on 16 vCPUs (AMD EPYC, Intel Xeon)."]}